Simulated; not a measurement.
{"formula": "Ti3Rh2Pd2", "space_group": "C2/m", "property": "electric field gradients and quadrupole couplings", "method": {"name": "r²SCAN", "program": "our DFT code", "known_error": "In our tests on 74 crystals, 83 quadrupole couplings of various elements lay typically 10% from the measured ones, and within 25% four times in five, though small ones can be far off."}, "notes": ["The gradients are for atoms at rest. Vzz is the tensor's principal value of largest size. A coupling is the size of eQVzz/h, for the isotope's tabulated quadrupole moment Q (Stone, IAEA, INDC(NDS)-0833, 2021). A site's number counts its element's sites in the structure's order.", "The gradient at Pd is what is left of large parts that cancel. In our repeats of gradients over 0.3 × 10²¹ V/m² that passed our other checks, our DFT code's and VASP's sizes differed by over a quarter at 3 of 36 sites of Pd and 12 of 55 of Pt."], "caution": "Some of these results are doubtful; see the notes after them.", "values": {"sites": {"Ti1": {"Vzz_1e21_V_per_m2": -2.22, "asymmetry": 0.67, "Vzz_axis": "at 54° to its shortest bond (to Rh)", "isotope": "49Ti", "quadrupole_coupling_size_MHz": 13.2, "highest_NQR_line_MHz": 2.7}, "Ti2": {"Vzz_1e21_V_per_m2": -0.79, "asymmetry": 0.18, "Vzz_axis": "towards a neighbouring Pd", "isotope": "49Ti", "quadrupole_coupling_size_MHz": 4.73, "highest_NQR_line_MHz": 1.01}, "Rh": {"Vzz_1e21_V_per_m2": -7.71, "asymmetry": 0.73}, "Pd": {"Vzz_1e21_V_per_m2": 1.77, "asymmetry": 0.6, "isotope": "105Pd", "quadrupole_coupling_size_MHz": 28.3, "highest_NQR_line_MHz": 7.99}}}, "structure": {"cell": {"a": 8.383, "b": 3.934, "c": 6.578, "beta": 104.74}, "sites": [["Ti", "2a", 0, 0, 0], ["Ti", "4i", 0.399, 0, 0.2889], ["Rh", "4i", 0.3051, 0, 0.8758], ["Pd", "4i", 0.1328, 0, 0.4192]], "relaxed_in": "r²SCAN", "starting_structure": "a calculated one from the Alexandria database"}, "ground_state": {"method": "r²SCAN", "program": "our DFT code", "energy_above_hull_meV_per_atom": 54, "magnetic_order": "none"}, "notes_on_the_results": {"notes": ["At Rh and Pd, a coarser mesh of k-points may change the gradient by up to a quarter, or by 0.04 × 10²¹ V/m² where it is small."]}, "run_times": {"this_property": ["Our DFT code, r²SCAN single point with electric field gradients, 2 runs (7 atoms): 18 s (1,920 k-points) and 31 s (3,840 k-points) on 16 vCPUs (AMD EPYC)."]}}